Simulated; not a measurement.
{"fragment": "cyclo[CCH2CHCHCHCHCH2CH]", "formula": "C8H9", "face": "θ-CuAl₂(001)", "about": "Part of a network of reactions for the thermal atomic layer deposition of CuAl2 on itself. The slab was cut from the crystal at rev-vdW-DF2's lattice (a = 6.044, c = 4.870 Å), and is 7.1 Å thick, with its lowest 55% of atoms held and Al outermost. In rev-vdW-DF2 it had the lowest surface energy of 29 endings of 9 low-index faces that aren't polar, each in its smallest cell, at chemical potentials midway between those of the film's equilibria with its two neighbouring solids. In rev-vdW-DF2's tests of this slab with Cl, CO and an adatom, a finer k-mesh than the energies' moved an energy of adsorption by up to 0.07 eV (5.8%), a wider cell (where the site was the same) by 0.02 eV (1.8%), and more held layers by 0.10 eV (8.0%), where the percentages are of those energies' mean size. The film is taken to be this form of the crystal, though it may grow in another, or be amorphous.", "method": "Plane-wave PAW DFT. rev-vdW-DF2 made the structures and vibrations, from starts that learned potentials proposed, and r²SCAN+rVV10, optB88-vdW and RPBE are single points on those structures. optB88-vdW is close kin to rev-vdW-DF2, so their agreement shows little, and RPBE has no dispersion, so it binds large fragments too weakly. A star marks what is adsorbed. Each fragment is alone in its cell on a clean face, where a film that grows is crowded and rough. Energies are electronic, with no zero-point energy unless they say so. The slab is Al64Cu24, with its lowest 48 atoms held, in a cell of 1.46 nm² by 27.5 Å, with a dipole correction. Its k-mesh is 3×3 for structures and 3×3 for energies, which are extrapolated from a Gaussian smearing of 0.2 eV. Each energy had a search for lower electronic states. rev-vdW-DF2's also tested for a magnet, and the other methods have spin only where it found one. Free molecules and solids were relaxed in rev-vdW-DF2 too, in cells and meshes of their own, and each method has one cutoff for them and the slab. Atoms count as bonded within 1.22 times the sum of their covalent radii plus 0.1 Å, and hollows of different stacking aren't told apart. Wavenumbers are with the slab held still, so by the reduced mass the stretch of a bond to one of its atoms is too low, by up to about half where that atom is much the lighter.", "search": "The learned potential PET-MAD relaxed 112 starts, which were made by docking it at random sites. It then tried 96 changes to the lowest. Another learned potential relaxed 144 more starts. DFT relaxed 5 of the proposed structures.", "known_errors": ["Against 9 binding energies of H, O and small molecules on Ru, Rh and Ir, derived from measurements, the mean absolute error was 0.33 eV (29% of the mean size) in rev-vdW-DF2, 0.49 (43%) in r²SCAN+rVV10, 0.33 (29%) in optB88-vdW and 0.29 (25%) in RPBE. In rev-vdW-DF2, all of them were too strong. RPBE's error is mostly that of NH₃ and two alkanes, which it binds too weakly or not at all. In rev-vdW-DF2, 7 differences between them of over 0.2 eV (0.61 on average) were 25% off, and 100% had the right sign. So rev-vdW-DF2 missed our pass mark (0.2 eV and 25%, with differences under 50% off and 85% right in sign). Trends between faces are barely tested. No measured case had a halogen, a precursor or a large ligand, or was on Mo or a compound.", "A random 75 early fragments were searched again, about three times as hard and from another seed. In rev-vdW-DF2 that found a state over 0.1 eV lower (3% of a mean formation energy) in 6 of them, by at most 0.8 eV. The larger ones among them had had about 50 to 65 starts on PET-MAD, where later ones have 112."], "first_starts_that_became_something_else_on_PET-MAD": {"[CH]1[CH][CH2][CH][C]2[CH2][CH]2[CH]1*": 7, "[CH]1[CH][C]2[CH][CH2][CH][C]2[CH2]1* + H*": 2, "cyclo[CCHCH2CHCHCH2CHCH]*": 2, "[CH]1[CH][CH]2[CH][CH2][CH][C]2[CH2]1*": 1, "others": 2}, "formation_energy_eV": {"reaction": "8 CH4(g) → cyclo[CCH2CHCHCHCHCH2CH]* + 11.5 H2(g)", "rev-vdW-DF2": 8.29, "r²SCAN+rVV10": 9.39, "optB88-vdW": 8.09, "RPBE": 10.34, "range": "2.25 eV, 25% of their mean size (1.30 eV without RPBE)", "signs": "agree"}, "in_rev-vdW-DF2": {"bonded": "C to 2 Al; C to 1 Al", "bonds_to_the_slab_Å": {"C1–Al(s)": [2.02, 2.03], "C2–Al(s)": [2.02]}, "own_bonds_Å": {"C1–C2": 1.53, "C2–C4": 1.56, "C4–C7": 1.5, "C7–C9": 1.35, "C9–C11": 1.46, "C11–C13": 1.35, "C1–C15": 1.55, "C13–C15": 1.5}, "bader_charge_e": -2.01, "bader_charges_e": {"C1": -1.26, "C2": -0.58, "C4": 0.04, "C7": -0.04, "C9": -0.04, "C11": -0.03, "C13": -0.06, "C15": 0.04}, "work_function_eV": {"clean": 4.06, "with_it": 4.14}, "largest_move_of_a_slab_atom_Å": 0.36, "poses_and_their_eV_above_it_on_the_structures_mesh": [["C to 2 Al; C to 1 Al", 0.0], ["C to 2 Al; C to 1 Al (×3)", 0.06], ["C to 2 Al; C to 1 Al", 0.25], ["C to 2 Al; C to 1 Al (×4)", 0.29]], "structure_Å": "C1 0.00 0.00 1.49; C2 -1.02 -1.02 1.99; H3 -0.51 -1.86 2.51; C4 -2.11 -0.46 2.95; H5 -2.44 0.52 2.55; H6 -3.00 -1.12 2.92; C7 -1.71 -0.32 4.39; H8 -1.94 -1.17 5.04; C9 -1.16 0.78 4.96; H10 -1.06 0.79 6.05; C11 -0.74 1.97 4.24; H12 -1.08 2.94 4.63; C13 0.08 1.97 3.17; H14 0.32 2.93 2.70; C15 0.78 0.77 2.60; H16 1.76 1.11 2.19; H17 1.02 0.05 3.41; Al(s) 1.16 -0.87 0.09; Al(s) -0.89 1.20 0.12; Al(s) -1.84 -1.85 0.33"}, "run_times": ["a search for a fragment's poses with the learned potential PET-MAD (105 atoms): 811 s on 16 vCPUs (Intel Xeon).", "relaxations with a learned potential, and not DFT (105 atoms): 25 s on one shared H100.", "rev-vdW-DF2 relaxation of a slab, 6 runs (88 to 105 atoms): 45 to 723 s each on 16 vCPUs (AMD EPYC, Intel Xeon).", "rev-vdW-DF2 single point on a slab, with a search for lower electronic states, 3 runs (88 to 105 atoms): 40 to 265 s each on 16 vCPUs (AMD EPYC).", "r²SCAN+rVV10 single point on a slab, with a search for lower electronic states, 2 runs (88 to 105 atoms): 124 to 201 s each on 16 vCPUs (AMD EPYC).", "optB88-vdW single point on a slab, with a search for lower electronic states, 2 runs (88 to 105 atoms): 56 to 125 s each on 16 vCPUs (AMD EPYC, Intel Xeon).", "RPBE single point on a slab, with a search for lower electronic states, 2 runs (88 to 105 atoms): 32 to 55 s each on 16 vCPUs (AMD EPYC, Intel Xeon).", "rev-vdW-DF2 force constants of an adsorbate by finite differences in the DFT code, 3 runs (105 atoms): 987 to 1,497 s each on 16 vCPUs (AMD EPYC, Intel Xeon)."]}